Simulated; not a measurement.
{"formula": "Y5UN6", "space_group": "C2/m", "property": "relaxed structure and formation energy", "method": {"name": "r²SCAN", "program": "dft", "known_error": "On compounds of Pa to Cm in our tests, with or without rVV10, it missed over 50 measured formation enthalpies by 0.07 to 0.08 eV per atom and 147 volumes by 2.2% on average. Its competing phases and elements may have used any of our builds. Put on one zero, their energies agreed within 0.13 meV per atom in nine of ten, but about one magnetic run in fifty ended in another state."}, "notes": ["A learned potential took the relaxation's first steps, and DFT finished it. No distortion of lower symmetry was looked for, except any that an order of spins or orbitals brings, so the crystal may be unstable against one.", "The values with spin–orbit coupling rest on a further run, with no atom moved and the spins started along c. All the others leave it out. With Pa to Cm we haven't tested the coupling's effect on the formation energy against measurement, and it can differ much between functionals and between programs.", "The hull is built from a list of measured and predicted phases of these elements, in the same method. Most of those were relaxed by a learned potential and then loosely by DFT, which in a few left the potential's cell as it was.", "In our tests the cohesive energies of 22 transition metals missed by 0.4 eV per atom on average, and a compound carries its elements' errors in proportion.", "In our tests the cohesive energies of Th to Cm missed by up to 1 eV per atom.", "The states at the Fermi level are averaged over about 0.1 eV.", "A label such as Y1 counts that element's sites, in the structure's order.", "The formation energy is relative to hcp Y (ferromagnetic in r²SCAN, unlike the real metal; the moments lower that metal by about 40 meV per Y atom), α-U and N₂ molecules.", "Our list of phases has no other structure of this formula, so none was compared.", "A partly filled 5f shell has several states in r²SCAN, and a calculation can end in one that is up to 0.1 eV per atom above the lowest, with another gap and another ranking of the magnetic orders. In our tests, r²SCAN's volumes for metals with moments on uranium ran from 4% too small to 7% too large. In our tests against measurement, r²SCAN bound U₂N₃ too strongly, by 0.12 to 0.15 eV per atom, though it had UN's formation energy right.", "The moments on uranium are the spins alone, without the orbital moment, which opposes the spin and is usually as large or larger. The real moments on uranium, and their order, may be quite different, and in many such metals they vanish.", "Uranium has no stable isotope, so this crystal is radioactive.", "DFT can miss strong correlation in the 5f bands of uranium, so the real states at the Fermi level may be quite different.", "r²SCAN can give a metal moments that are too large, or that the real one lacks, and can choose the wrong order."], "caution": "Some of these results are doubtful; see the notes after them.", "structure": {"cell": {"a": 5.979, "b": 10.355, "c": 5.976, "beta": 109.42}, "sites": [["Y", "2a", 0, 0, 0], ["Y", "4g", 0, 0.3317, 0], ["Y", "4h", 0, 0.1664, 0.5], ["U", "2d", 0, 0.5, 0.5], ["N", "4i", 0.2627, 0, 0.7394], ["N", "8j", 0.2398, 0.3409, 0.742]], "relaxed_in": "r²SCAN", "before_relaxation": {"source": "a calculated one from the Alexandria database", "space_group": "C2/m", "cell": {"a": 5.999, "b": 10.389, "c": 5.997, "beta": 109.46}, "sites": [["Y", "2a", 0, 0, 0], ["Y", "4g", 0, 0.3322, 0], ["Y", "4h", 0, 0.1665, 0.5], ["U", "2d", 0, 0.5, 0.5], ["N", "4i", 0.2656, 0, 0.7369], ["N", "8j", 0.2376, 0.3427, 0.7405]]}}, "values": {"formation_energy_eV_per_atom": -1.909, "energy_above_hull_meV_per_atom": 0, "cohesive_energy_eV_per_atom": 6.48, "band_gap_eV": 0.0, "states_at_fermi_level_per_eV_per_atom": 0.33, "unenhanced_sommerfeld_coefficient_mJ_per_K2_per_mol_of_atoms": 0.78, "density_g_per_cm3": 7.3, "volume_Å3_per_atom": 14.54, "magnetic_order": "ferromagnetic", "kind_of_order_is_decided_in_this_method": false, "net_moment_μB_per_formula_unit": 1.04, "formation_energy_with_spin_orbit_eV_per_atom": -1.922, "band_gap_with_spin_orbit_eV": 0.0, "states_at_fermi_level_with_spin_orbit_per_eV_per_atom": 0.35, "dimensions_of_bonding": 3, "is_polar": false, "nearest_neighbours_Å": {"U–N": 2.33, "Y–N": 2.43}, "neighbours": {"Y1": "6 N (4 at 2.43 and 2 at 2.55 Å), 10 Y (2 at 3.44, 4 at 3.45 and 4 at 3.46 Å) and 2 U at 3.45 Å [YN₆ octahedron, angles 85 to 95°]", "Y2": "6 N (2 at 2.43, 2 at 2.45 and 2 at 2.53 Å), 10 Y at 3.44 to 3.48 Å and 2 U at 3.46 Å [YN₆ octahedron, angles 85 to 92°]", "Y3": "6 N (4 at 2.45 and 2 at 2.46 Å), 9 Y (2 at 3.44 and 7 at 3.45 Å) and 3 U at 3.45 Å [YN₆ octahedron, angles 85 to 92°]", "U": "6 N (2 at 2.33 and 4 at 2.34 Å) and 12 Y (8 at 3.45 and 4 at 3.46 Å) [UN₆ octahedron]", "N1": "1 U at 2.33 Å and 5 Y (4 at 2.45 and 1 at 2.55 Å)", "N2": "1 U at 2.34 Å and 5 Y at 2.43 to 2.53 Å"}, "lowest_mixture_of_other_formulas": [{"formula": "Y4UN5", "space_group": "I4/m", "share_of_atoms": 0.833, "formation_energy_eV_per_atom": -1.887, "structure_is_from": "Alexandria"}, {"formula": "YN", "space_group": "Fm-3m", "share_of_atoms": 0.167, "formation_energy_eV_per_atom": -1.959, "structure_is_from": "the Materials Project"}], "energy_above_that_mixture_meV_per_atom": -11}, "notes_on_the_results": {"notes": ["Through their 6 N, Y1 and Y2 each share edges with 10 Y and 2 U, and corners with 4 Y (Y–N–Y 175°) and 2 U. Through its 6 N, Y3 shares edges with 9 Y and 3 U, and corners with 6 Y (Y–N–Y 175°). Through its 6 N, U shares edges with 12 Y, and corners with 6 Y.", "The relaxed crystal is itself among the listed phases, one from Alexandria.", "The magnetic order is undecided, since the lowest states are too close to rank with confidence."]}, "run_times": {"relaxation_and_ground_state": ["The learned potential PET-OMat, first guess at the structure, which DFT may not use (12 atoms): 7 s on 4 vCPUs (Intel Xeon).", "r²SCAN single point, 8 runs: from 12 s (12 atoms, 192 k-points, light settings) to 99 s (12 atoms, 648 k-points, spin-polarised) on 4 vCPUs (Intel Xeon), summing to 6.1 min.", "r²SCAN single point, 3 runs (24 atoms, spin-polarised): from 21 s (96 k-points, light settings) to 39 s (324 k-points) on 16 vCPUs (AMD EPYC), summing to 84 s.", "r²SCAN relaxation (12 atoms, 240 k-points, spin-polarised, 6 steps): 3.3 min on 4 vCPUs (Intel Xeon 6975P-C).", "r²SCAN single point with band energies (12 atoms, 648 k-points, bands at 402 k-points, spin-polarised): 52 s on 16 vCPUs (Intel Xeon).", "r²SCAN single point with density of states (12 atoms, 5×5×5 k-mesh, 10×10×10 k-mesh for the density of states, spin-polarised): 4 s on one H100 GPU.", "r²SCAN+SOC single point with density of states (12 atoms, 5×5×5 k-mesh, 10×10×10 k-mesh for the density of states): 94 s on 16 vCPUs (Intel Xeon).", "Together these used 99 vCPU-minutes and 4 s of an H100."]}}